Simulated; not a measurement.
{"formula": "Ag3ZnAl6", "space_group": "P-3m1", "property": "Bader charges", "method": {"name": "r²SCAN, with Bader's analysis of the density", "program": "our DFT code", "known_error": "In our tests on over 100 crystals, our DFT code's and VASP's mean charges of an element differed by 0.01 e in the median, and by about 0.3 e at most, in perchlorates, where our DFT code's match a calculation with all the electrons."}, "notes": ["Sites are numbered by element in the order of the structure's list, and are given only where an element's atoms differ by 0.05 e or more.", "A Bader charge is not an oxidation state: in a salt it's usually smaller, and in an alloy it also counts how the atoms share the space.", "Our own script averages the atoms' charges, and gives any maximum of the density on a bond between two like atoms of a non-metal or metalloid to those atoms.", "Electrons between the atoms, as in an electride, count as an atom's unless the density has a maximum there."], "values": {"mean_charges_e": {"Ag": -0.68, "Zn": -0.4, "Al": 0.41}, "charges_of_unlike_sites_e": {"Ag1": -0.74, "Ag2": -0.65, "Al1": 0.37, "Al2": 0.49, "Al3": 0.37}, "mean_basin_volumes_Å3": {"Ag": 19.5, "Zn": 17.0, "Al": 14.4}}, "structure": {"cell": {"a": 2.904, "c": 22.18}, "sites": [["Ag", "1a", 0, 0, 0], ["Ag", "2c", 0, 0, 0.3008], ["Zn", "1b", 0, 0, 0.5], ["Al", "2d", "1/3", "2/3", 0.1], ["Al", "2d", "1/3", "2/3", 0.4024], ["Al", "2d", "1/3", "2/3", 0.7996]], "relaxed_in": "r²SCAN", "starting_structure": "a calculated one from the Alexandria database"}, "ground_state": {"method": "r²SCAN", "program": "our DFT code", "energy_above_hull_meV_per_atom": 39, "magnetic_order": "none"}, "run_times": {"this_property": ["Our DFT code, r²SCAN single point with Bader charges (10 atoms, 867 k-points): 29 s on 4 vCPUs (AMD EPYC)."]}}